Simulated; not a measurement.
{"formula": "Nb5Cr4Mn", "space_group": "P4/mmm", "property": "optical response and colour of a metal", "method": {"name": "r²SCAN", "program": "dft", "known_error": "In our tests on 21 metals, its reflectance near 633 nm missed the measured one by 4 percentage points in the median, but by 19 to 28 in copper, TiN and AuAl₂, and in an earlier test by 38 in VN."}, "notes": ["The spectrum is that of independent particles, without local fields or spin–orbit coupling. The free electrons' damping isn't calculated, but taken as 0.1 eV. The transitions between bands are smeared by 0.1 eV, and their lifetimes, which would smooth peaks and dips, are left out.", "A reflectance is a flat surface's at normal incidence, and the colour is that of its mirror reflection in daylight. They and ε are means over polarisations. The film is free-standing and has that mean ε, and the sunlight is AM1.5G. The sphere is far smaller than the wavelength, and a value for a range is a mean over photon energy.", "These are the figures of the magnetic order that is given, and can change much with that order. The plasma energy and colour can be far off if the moments are false.", "The lowest plasmon is taken as the first energy at which ε₁ rises through zero with an ε₂ under 2, or under 5 if that zero is sharp. The strongest peak of energy loss can lie far higher. Over 8 eV ε₁ often grazes zero, so the plasmon can be many eV wide, and another zero could have counted. Its energy hasn't been tested against measurement.", "The remaining notes are on the crystal's structure and ground state.", "r²SCAN puts the magnetic metals Cr, Fe and Co too low in energy beside many of their compounds, so one that has been made can seem unstable, most of all where that element is among its competing phases.", "r²SCAN can give a metal moments that are too large, or that the real one lacks, and can choose the wrong order."], "caution": "The crystal's structure or ground state is in some doubt; see the notes after the results.", "structure": {"cell": {"a": 3.09, "c": 15.498}, "sites": [["Nb", "1a", 0, 0, 0], ["Nb", "2g", 0, 0, 0.2014], ["Nb", "2g", 0, 0, 0.402], ["Cr", "2h", 0.5, 0.5, 0.1005], ["Cr", "2h", 0.5, 0.5, 0.3016], ["Mn", "1d", 0.5, 0.5, 0.5]], "relaxed_in": "r²SCAN", "starting_structure": "a guess, made by putting other elements into a known structure and scaling its cell"}, "values": {"unscreened_plasma_energy_of_free_electrons_eV": 5.95, "least_unscreened_plasma_energy_over_polarisations_eV": 5.16, "polarisation_of_plasmon_and_onset": "across c", "lowest_plasmon_eV": 11.14, "interband_onset_eV": null, "reflectance_percent": {"450 nm": 60, "550 nm": 59, "633 nm": 57, "650 nm": 56}, "permittivity_at_633_nm": {"ε1": 12, "ε2": 31}, "interband_ε2": {"0.5 eV": 22, "0.75 eV": 14, "1 eV": 16, "1.25 eV": 21, "1.5 eV": 24, "2 eV": 31, "3 eV": 28, "5 eV": 17}, "colour_CIELAB": {"L*": 81, "a*": -1, "b*": -1, "C*": 2}, "sunlight_absorbed_by_an_opaque_piece_percent": 39, "daylight_through_a_10_nm_film_percent": 12, "width_of_hyperbolic_range_eV": 0.0, "absorption_of_a_small_sphere_in_water_um2_per_um3": {"400 to 700 nm": 7.8, "700 to 1350 nm": 5.0}, "mean_interband_ε2_from_800_to_2500_nm": 18}, "ground_state": {"method": "r²SCAN", "program": "dft", "energy_above_hull_meV_per_atom": 143, "magnetic_order": "ferromagnetic", "kind_of_order_is_decided_in_this_method": false}, "notes_on_the_results": {"notes": ["The free electrons' plasma energy is 5.95 eV (6.3 across c and 5.2 along c). The plasmon is given for light polarised across c, where the crystal conducts best. That polarisation's ε₁ first rises through zero at 1.13 eV, but with an ε₂ of 22 that is too damped to count as a plasmon. The lowest zero that is sharp, or has little loss, is the plasmon at 11.14 eV.", "Up to 8 eV, the mean ε₂ of the transitions between bands has a local peak of 34 at 2.3 eV. For light polarised across c, the ε₂ of the transitions between bands is already over 1 at 0.3 eV, the lowest energy that is looked at, so no onset is given. A clear window, in which it stays under 1 just above the plasmon, is looked for only where the plasmon lies under 5 eV.", "The absorption of a small sphere of it in water has no strong, clear peak between 0.5 and 5 eV, but rises to 25 μm² per μm³ by 5 eV. The sphere's plasmon needs ε₁ near −3.5 and a small ε₂.", "The remaining notes are on the crystal's structure and ground state.", "The magnetic order is undecided, since the lowest states are too close to rank with confidence."]}, "run_times": {"this_property": ["r²SCAN single point with independent-particle optics (10 atoms, 576 k-points, 288-point k-mesh for the optics, 168 bands, k·p interpolation between the k-points, spin-polarised): 4.9 min on 4 vCPUs (AMD EPYC)."]}}